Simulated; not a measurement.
{"formula": "Ni2PdSe4", "space_group": "P-1", "property": "relaxed structure and formation energy", "method": {"name": "r²SCAN", "program": "dft", "known_error": "On compounds other than oxides and halides in our tests, it missed measured formation enthalpies by 0.06 eV per atom and volumes by 1.6% on average. Its competing phases and elements may have used any of our builds. Put on one zero, their energies agreed within 0.13 meV per atom in nine of ten, but about one magnetic run in fifty ended in another state."}, "notes": ["A learned potential took the relaxation's first steps, and DFT finished it. No distortion of lower symmetry was looked for, except any that an order of spins or orbitals brings, so the crystal may be unstable against one.", "The hull is built from a list of measured and predicted phases of these elements, in the same method. Most of those were relaxed by a learned potential and then loosely by DFT, which in a few left the potential's cell as it was.", "In our tests the cohesive energies of 22 transition metals missed by 0.4 eV per atom on average, and a compound carries its elements' errors in proportion.", "The states at the Fermi level are averaged over about 0.1 eV.", "A label such as Se1 counts that element's sites, in the structure's order.", "The formation energy is relative to ferromagnetic fcc Ni, fcc Pd (ferromagnetic in r²SCAN, unlike the real metal; the moments lower that metal by about 10 meV per Pd atom) and trigonal Se.", "Our list of phases has no other structure of this formula, so none was compared."], "structure": {"cell": {"a": 3.921, "b": 5.986, "c": 6.141, "alpha": 65.45, "beta": 78.53, "gamma": 84.56}, "sites": [["Ni", "2i", 0.3611, 0.3135, 0.4505], ["Pd", "1a", 0, 0, 0], ["Se", "2i", 0.0989, 0.4632, 0.7406], ["Se", "2i", 0.4233, 0.0433, 0.2555]], "relaxed_in": "r²SCAN", "before_relaxation": {"source": "a calculated one from the Alexandria database", "space_group": "P-1", "cell": {"a": 3.98, "b": 5.983, "c": 6.084, "alpha": 66.52, "beta": 78.56, "gamma": 85}, "sites": [["Ni", "2i", 0.3785, 0.3242, 0.4441], ["Pd", "1a", 0, 0, 0], ["Se", "2i", 0.0846, 0.4629, 0.7482], ["Se", "2i", 0.4234, 0.0386, 0.2589]]}}, "values": {"formation_energy_eV_per_atom": -0.327, "energy_above_hull_meV_per_atom": 39, "cohesive_energy_eV_per_atom": 3.69, "band_gap_eV": 0.0, "states_at_fermi_level_per_eV_per_atom": 0.54, "unenhanced_sommerfeld_coefficient_mJ_per_K2_per_mol_of_atoms": 1.28, "density_g_per_cm3": 6.98, "volume_Å3_per_atom": 18.35, "magnetic_order": "none", "dimensions_of_bonding": 3, "is_polar": false, "nearest_neighbours_Å": {"Ni–Se": 2.34, "Pd–Se": 2.54}, "neighbours": {"Ni": "5 Se at 2.34 to 2.43 Å and 1 Ni at 2.90 Å [NiSe₅ square pyramid]", "Pd": "6 Se (2 at 2.54, 2 at 2.58 and 2 at 2.60 Å) [PdSe₆ octahedron, angles 81 to 99°]", "Se1": "3 Ni (1 at 2.34, 1 at 2.35 and 1 at 2.43 Å) and 1 Pd at 2.58 Å", "Se2": "2 Ni at 2.35 and 2.37 Å and 2 Pd at 2.54 and 2.60 Å"}, "shortest_distances_of_other_pairs_Å": {"Ni–Pd": 3.2, "Pd–Pd": 3.92}, "lowest_mixture_of_other_formulas": [{"formula": "Ni3Se4", "space_group": "Fd-3m", "share_of_atoms": 0.667, "formation_energy_eV_per_atom": -0.368, "structure_is_from": "the Materials Project"}, {"formula": "PdSe", "space_group": "P4_2/m", "share_of_atoms": 0.191, "formation_energy_eV_per_atom": -0.389, "structure_is_from": "the Materials Project"}, {"formula": "PdSe2", "space_group": "Pbca", "share_of_atoms": 0.143, "formation_energy_eV_per_atom": -0.325, "structure_is_from": "the Materials Project"}], "energy_above_that_mixture_meV_per_atom": 39}, "notes_on_the_results": {"notes": ["Through its 5 Se, Ni shares edges with 3 Ni and 1 Pd, and corners with 2 Ni (Ni–Se–Ni 110°) and 5 Pd. Through its 6 Se, Pd shares edges with 2 Ni and 2 Pd, and corners with 10 Ni.", "No lower state came from starting with parallel or opposed spins."]}, "run_times": {"relaxation_and_ground_state": ["The learned potential PET-OMat, first guess at the structure, which DFT may not use (7 atoms): 11 s on 4 vCPUs (AMD EPYC).", "r²SCAN single point, 2 runs (7 atoms): 17 s (80 k-points, spin-polarised) and 22 s (360 k-points, light settings) on 4 vCPUs (AMD EPYC).", "r²SCAN single point, 11 runs: from 9 s (7 atoms, 420 k-points, light settings) to 29 s (14 atoms, 180 k-points, spin-polarised, light settings) on 16 vCPUs, summing to 3.3 min.", "r²SCAN relaxation (7 atoms, 350 k-points, 6 steps): 18 s on 16 vCPUs (AMD EPYC).", "r²SCAN single point with band energies (7 atoms, 360 k-points, bands at 898 k-points): 18 s on 16 vCPUs (AMD EPYC).", "Together these used 66 vCPU-minutes."]}}